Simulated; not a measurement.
{"formula": "Co3Pt13", "space_group": "Amm2", "property": "relaxed structure and formation energy", "method": {"name": "r²SCAN", "program": "our DFT code", "known_error": "On magnetic metals in our tests, it missed measured formation enthalpies by 0.08 eV per atom and volumes by 2% on average. Its competing phases and elements may have used any of our builds. Put on one zero, their energies agreed within 0.13 meV per atom in nine of ten, but about one magnetic run in fifty ended in another state."}, "notes": ["A learned potential took the relaxation's first steps, and DFT finished it. No distortion of lower symmetry was looked for, except any that an order of spins or orbitals brings, so the crystal may be unstable against one.", "The values with spin–orbit coupling rest on a further run, with no atom moved and the spins started along c. All the others leave it out. In our tests on six compounds, our DFT code and VASP differed by 0.01 eV per atom on average in the coupling's effect on the formation energy.", "The hull is built from a list of measured and predicted phases of these elements, in the same method. Most of those were relaxed by a learned potential and then loosely by DFT, which in a few left the potential's cell as it was.", "In our tests the cohesive energies of 22 transition metals missed by 0.4 eV per atom on average, and a compound carries its elements' errors in proportion.", "The states at the Fermi level are averaged over about 0.1 eV.", "A label such as Co1 counts that element's sites, in the structure's order.", "The formation energy is relative to ferromagnetic fcc Co (lower in r²SCAN than its usual form) and fcc Pt.", "Our list of phases has no other structure of this formula, so none was compared.", "r²SCAN puts the magnetic metals Cr, Fe and Co too low in energy beside many of their compounds, so one that has been made can seem unstable, most of all where that element is among its competing phases. In our tests, the formation energies of CoSb, Co₂P, Zr₂Co, HfCo₂, FeGe, FeSi and Cr₃Si lay about 0.1 to 0.2 eV per atom above measured ones, but those of Pt's alloys with Cr or Fe (CrPt₃, FePt, FePt₃ and Fe₃Pt) lay about as far below.", "r²SCAN can give a metal moments that are too large, or that the real one lacks, and can choose the wrong order."], "values": {"formation_energy_eV_per_atom": -0.021, "energy_above_hull_meV_per_atom": 88, "cohesive_energy_eV_per_atom": 5.52, "band_gap_eV": 0.0, "states_at_fermi_level_per_eV_per_atom": 0.97, "unenhanced_sommerfeld_coefficient_mJ_per_K2_per_mol_of_atoms": 2.29, "density_g_per_cm3": 19.03, "volume_Å3_per_atom": 14.8, "magnetic_order": "ferromagnetic", "kind_of_order_is_decided_in_this_method": true, "net_moment_μB_per_formula_unit": 11.65, "formation_energy_with_spin_orbit_eV_per_atom": -0.01, "band_gap_with_spin_orbit_eV": 0.0, "states_at_fermi_level_with_spin_orbit_per_eV_per_atom": 1.0, "dimensions_of_bonding": 3, "is_polar": true, "nearest_neighbours_Å": {"Co–Co": 2.66, "Co–Pt": 2.66, "Pt–Pt": 2.68}, "neighbours": {"Co1": "2 Co at 2.66 Å and 10 Pt at 2.66 to 2.88 Å [anticuboctahedron]", "Co2": "3 Co (1 at 2.66, 1 at 2.72 and 1 at 2.78 Å) and 9 Pt at 2.66 to 2.73 Å [anticuboctahedron]", "Pt1, Pt3 and Pt7": "10 Pt at 2.68 to 2.87 Å and 2 Co at 2.66 to 2.71 Å [anticuboctahedron]", "Pt2": "4 Co (2 at 2.66 and 2 at 2.75 Å) and 8 Pt (4 at 2.68, 2 at 2.77 and 2 at 2.89 Å) [anticuboctahedron]", "Pt4": "11 Pt at 2.74 to 2.87 Å and 1 Co at 2.78 Å [anticuboctahedron]", "Pt5": "9 Pt at 2.70 to 2.80 Å and 3 Co (2 at 2.73 and 1 at 2.88 Å) [anticuboctahedron]", "Pt6": "10 Pt at 2.70 to 2.89 Å and 2 Co at 2.70 Å [anticuboctahedron]"}, "lowest_mixture_of_other_formulas": [{"formula": "Co2Pt7", "space_group": "Fmmm", "share_of_atoms": 0.688, "formation_energy_eV_per_atom": -0.123, "structure_is_by_analogy": true}, {"formula": "CoPt8", "space_group": "I4/mmm", "share_of_atoms": 0.312, "formation_energy_eV_per_atom": -0.078, "structure_is_from": "OQMD"}], "energy_above_that_mixture_meV_per_atom": 88}, "structure": {"cell": {"a": 5.499, "b": 9.097, "c": 9.465}, "sites": [["Co", "2a", 0, 0, 0], ["Co", "4c", 0.2526, 0, 0.2391], ["Pt", "2a", 0, 0, 0.4849], ["Pt", "2b", 0.5, 0, -0.0022], ["Pt", "2b", 0.5, 0, 0.4833], ["Pt", "4c", 0.2488, 0, 0.744], ["Pt", "4d", 0, 0.2434, 0.321], ["Pt", "4e", 0.5, 0.2425, 0.3192], ["Pt", "8f", 0.2472, 0.2407, 0.0712]], "relaxed_in": "r²SCAN", "before_relaxation": {"source": "a calculated one from the Alexandria database", "space_group": "Amm2", "cell": {"a": 5.54, "b": 9.135, "c": 9.507}, "sites": [["Co", "2a", 0, 0, 0], ["Co", "4c", 0.2336, 0, 0.2406], ["Pt", "2a", 0, 0, 0.4894], ["Pt", "2b", 0.5, 0, 0.0066], ["Pt", "2b", 0.5, 0, 0.4883], ["Pt", "4c", 0.2495, 0, 0.7506], ["Pt", "4d", 0, 0.2447, 0.326], ["Pt", "4e", 0.5, 0.24, 0.3234], ["Pt", "8f", 0.2475, 0.2414, 0.076]]}}, "run_times": {"relaxation_and_ground_state": ["The learned potential PET-OMat, first guess at the structure, which DFT may not use (16 atoms): 8 s on 4 vCPUs (Intel Xeon).", "Our DFT code, r²SCAN single point, 2 runs (16 atoms): 42 s (180 k-points, light settings) and 54 s (48 k-points, spin-polarised) on 4 vCPUs (AMD EPYC).", "Our DFT code, r²SCAN single point, 23 runs (spin-polarised): from 27 s (16 atoms, 180 k-points, light settings) to 4.5 min (64 atoms, 60 k-points, light settings) on 16 vCPUs (AMD EPYC), summing to 37 min.", "Our DFT code, r²SCAN relaxation, 5 runs (spin-polarised): from 2.2 min (16 atoms, 160 k-points, 9 steps) to 8.3 min (64 atoms, 96 k-points, 6 steps) on 16 vCPUs (AMD EPYC), summing to 27 min.", "Our DFT code, r²SCAN single point with band energies (16 atoms, 360 k-points, bands at 171 k-points, spin-polarised): 1.9 min on 16 vCPUs (AMD EPYC).", "Our DFT code, r²SCAN single point with density of states (16 atoms, 90 k-points, 720-point k-mesh for the density of states, spin-polarised): 51 s on 16 vCPUs (AMD EPYC).", "Our DFT code, r²SCAN+SOC single point with density of states (16 atoms, 90 k-points, 720-point k-mesh for the density of states): 2.5 min on 16 vCPUs (AMD EPYC).", "Together these used 19 vCPU-hours."]}}